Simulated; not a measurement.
{"series": "P in place of the Si on the dangling bonds in a stack of SiO₂ on Si₃N₄", "what_changes": "the site", "about": "These values are gathered from the members' own records, and the series may have further members that aren't given here. A pair of members is compared in the methods that have both. The methods disagree on it if two put it in opposite orders, each by more than any stated margin, and it's otherwise too close to tell if one is within that margin. Signs are counted likewise. A percentage is null where the mean size is within the margin. Agreement between methods doesn't show that they're right.", "quantities": [{"quantity": "the energy that passivation takes up, in eV, with atoms exchanged with their elements and the Fermi level at mid-gap in amorphous Si₃N₄", "methods_and_checks": ["Plane-wave PAW DFT, with waves that fade out about a cutoff of 510 eV and end at 561, the one k-point (¼, ¼, ¼) and 0.01 eV of Gaussian smearing. The meta-GGA r²SCAN and the screened hybrid HSE06 each relaxed all the atoms, at a fixed lattice. The learned potential PET-MAD proposed the forms. Each defect is in its lowest held charge, and a group such as OH is whole unless a note says otherwise. A layer's band edges are calculated apart, in the same functional on a k-mesh, and lined up by the potential at its inner atoms. They are the bulk material's, and lack a thin layer's confinement, though a monolayer's are those of the lone sheet. A crystal's have r²SCAN's shift from spin–orbit coupling, which nothing else has, and a glass's lie in the tails of its bands. Against 10 measured activation energies of H₂'s reaction with dangling bonds and of the H's loss, with zero-point terms, HSE06 was 0.35 eV off on average (16% of their size). That missed our marks, but beat predicting no change between like cases. The others' mean misses were: HISS 0.36 eV (17%), r²SCAN 0.39 eV (18%). At the Si and Ge of a channel, its barriers counted from H₂ in the gas were on average 0.33 eV too low (21%), and its energies to free an H atom 0.48 eV too high (18%). Some of the measured barriers count from H₂ dissolved in the oxide, which could move that first error by 0.1 eV (6%) either way. Those are all in Si, SiGe, SiC or SiO₂, and no other material's, passivant's or step's energy was checked. r²SCAN's anharmonic X–H stretches were on average 2.6% from 12 measured ones, some of them on free surfaces. That failed our check, as it did no better between like cases than predicting no change. Against 10 measured levels of dangling bonds at Si and SiC under SiO₂, HSE06 was 0.58 eV off on average (28% of the gap). That failed our check, as it did no better between like cases than predicting no change. On Si its +1/0 levels were on average 0.31 eV too low (28%), and its 0/−1 levels 0.13 eV too high (12%). On SiC those of a C adatom over a second-layer C, which may not be the measured centre, were 2.01 eV too high (62%). Against 46 measured levels of main-group defects in bulk crystals, placed in the middle of such stacks' channels, HSE06 gave a value for 43, and was 0.13 eV off on average (7% of the gap). That missed our marks, but beat predicting no change between like cases. Against 24 measured levels of transition metals placed likewise, HSE06 was 0.18 eV off on average (13% of the gap). That passed our check. Against 9 measured levels in insulators, which are less surely assigned, HSE06 gave a value for 7, and was 0.54 eV off on average (8% of the insulator's calculated gap), mostly too low. That missed our marks, but beat predicting no change between like cases. Against 36 measured valence offsets at insulators, HSE06 was 0.73 eV off on average (36% of their size), mostly too low. That missed our marks, but beat predicting no change between like cases. HSE06's isotropic hyperfine couplings were a median of 22% from 9 measured ones. That missed our marks, but beat predicting no change between like cases. For SiO₂ on Si₃N₄, the HSE06 barrier for holes from amorphous Si₃N₄ into amorphous SiO₂, as a mean over its interfaces, is 0.28 eV (11%) under one laboratory's measurement. At the nitride's K centre (a dangling bond on Si with three N behind it), HSE06 had the neutral's spin on that Si, as measured, at 6 of 6 sites, and the measured negative U at 2 of 6 sites (with no value at 1). The mean of its two levels was 1.22 eV too low (27% of the gap). This is no independent check. "], "members": [{"member": "a dangling bond on Si, backed by three N, at H91, 6.8 Å into the amorphous Si₃N₄ from interface 1, Si₃N₄ under SiO₂", "note": "At mid-gap HSE06 has the charge +1 when bare, and 0 with the passivant. Bare: In r²SCAN charge 0 lies 0.72 eV lower, by its relaxation alone, once the defect has moved to a site nearby, which isn't counted here.", "HSE06": 1.98, "HISS": 2.16, "r²SCAN": 1.86}, {"member": "a dangling bond on Si, backed by three N, at H95, 2.0 Å into the amorphous Si₃N₄ from interface 1, Si₃N₄ under SiO₂", "HSE06": -0.09, "HISS": -0.04, "r²SCAN": 0.09}, {"member": "a dangling bond on Si, backed by two N and one O, at H93, 0.7 Å into the amorphous Si₃N₄ from interface 2, Si₃N₄ under SiO₂", "note": "With the passivant: In HSE06's charge −2 every held start rebonded, so that the defect left the site at which it was made, or spread into the glass. A level to a charge that stayed includes that rearrangement, which needn't be undone when the carrier returns. With the passivant: In HSE06's charge +2 the defect's rebonding has left Si99 short of a bond, about 6 Å away and 4.4 Å into the amorphous Si₃N₄ from interface 2, Si₃N₄ under SiO₂. A carrier on such an atom counts as staying at the defect, but the place given and the model of the images don't follow it there. ", "HSE06": 0.24, "HISS": 0.32, "r²SCAN": 0.48}], "agreement": {"margin": 0.05, "all methods": {"on_each_member's_sign": {"agree": 2, "disagree": 1}, "on_each_pair's_order": {"agree": 3, "disagree": 0}}, "HISS against HSE06": {"on_each_member's_sign": {"agree": 2, "disagree": 0, "too_close_to_tell": 1}, "on_each_pair's_order": {"agree": 3, "disagree": 0}, "mean_difference": 0.103, "mean_absolute_difference_as_percent_of_the_mean_size": 13.4, "mean_absolute_difference_in_changes_between_members_as_percent_of_their_mean_size": 6.3}, "r²SCAN against HSE06": {"on_each_member's_sign": {"agree": 2, "disagree": 1}, "on_each_pair's_order": {"agree": 3, "disagree": 0}, "mean_difference": 0.1, "mean_absolute_difference_as_percent_of_the_mean_size": 23.4, "mean_absolute_difference_in_changes_between_members_as_percent_of_their_mean_size": 17.4}}}, {"quantity": "the level +2/+1 with the passivant, in eV over the valence edge of amorphous Si₃N₄", "methods_and_checks": ["Plane-wave PAW DFT, with waves that fade out about a cutoff of 510 eV and end at 561, the one k-point (¼, ¼, ¼) and 0.01 eV of Gaussian smearing. The meta-GGA r²SCAN and the screened hybrid HSE06 each relaxed all the atoms, at a fixed lattice. The learned potential PET-MAD proposed the forms. Each defect is in its lowest held charge, and a group such as OH is whole unless a note says otherwise. A layer's band edges are calculated apart, in the same functional on a k-mesh, and lined up by the potential at its inner atoms. They are the bulk material's, and lack a thin layer's confinement, though a monolayer's are those of the lone sheet. A crystal's have r²SCAN's shift from spin–orbit coupling, which nothing else has, and a glass's lie in the tails of its bands. Against 10 measured activation energies of H₂'s reaction with dangling bonds and of the H's loss, with zero-point terms, HSE06 was 0.35 eV off on average (16% of their size). That missed our marks, but beat predicting no change between like cases. The others' mean misses were: HISS 0.36 eV (17%), r²SCAN 0.39 eV (18%). At the Si and Ge of a channel, its barriers counted from H₂ in the gas were on average 0.33 eV too low (21%), and its energies to free an H atom 0.48 eV too high (18%). Some of the measured barriers count from H₂ dissolved in the oxide, which could move that first error by 0.1 eV (6%) either way. Those are all in Si, SiGe, SiC or SiO₂, and no other material's, passivant's or step's energy was checked. r²SCAN's anharmonic X–H stretches were on average 2.6% from 12 measured ones, some of them on free surfaces. That failed our check, as it did no better between like cases than predicting no change. Against 10 measured levels of dangling bonds at Si and SiC under SiO₂, HSE06 was 0.58 eV off on average (28% of the gap). That failed our check, as it did no better between like cases than predicting no change. On Si its +1/0 levels were on average 0.31 eV too low (28%), and its 0/−1 levels 0.13 eV too high (12%). On SiC those of a C adatom over a second-layer C, which may not be the measured centre, were 2.01 eV too high (62%). Against 46 measured levels of main-group defects in bulk crystals, placed in the middle of such stacks' channels, HSE06 gave a value for 43, and was 0.13 eV off on average (7% of the gap). That missed our marks, but beat predicting no change between like cases. Against 24 measured levels of transition metals placed likewise, HSE06 was 0.18 eV off on average (13% of the gap). That passed our check. Against 9 measured levels in insulators, which are less surely assigned, HSE06 gave a value for 7, and was 0.54 eV off on average (8% of the insulator's calculated gap), mostly too low. That missed our marks, but beat predicting no change between like cases. Against 36 measured valence offsets at insulators, HSE06 was 0.73 eV off on average (36% of their size), mostly too low. That missed our marks, but beat predicting no change between like cases. HSE06's isotropic hyperfine couplings were a median of 22% from 9 measured ones. That missed our marks, but beat predicting no change between like cases. For SiO₂ on Si₃N₄, the HSE06 barrier for holes from amorphous Si₃N₄ into amorphous SiO₂, as a mean over its interfaces, is 0.28 eV (11%) under one laboratory's measurement. At the nitride's K centre (a dangling bond on Si with three N behind it), HSE06 had the neutral's spin on that Si, as measured, at 6 of 6 sites, and the measured negative U at 2 of 6 sites (with no value at 1). The mean of its two levels was 1.22 eV too low (27% of the gap). This is no independent check. "], "members": [{"member": "a dangling bond on Si, backed by three N, at H91, 6.8 Å into the amorphous Si₃N₄ from interface 1, Si₃N₄ under SiO₂", "note": "In HSE06 these two charges are never the lowest together. Bare: In r²SCAN charge 0 lies 0.72 eV lower, by its relaxation alone, once the defect has moved to a site nearby, which isn't counted here.", "HSE06": 2.08, "HISS": 2.53, "TASK": 1.56, "r²SCAN": 1.31}, {"member": "a dangling bond on Si, backed by two N and one O, at H93, 0.7 Å into the amorphous Si₃N₄ from interface 2, Si₃N₄ under SiO₂", "note": "With the passivant: In HSE06's charge −2 every held start rebonded, so that the defect left the site at which it was made, or spread into the glass. A level to a charge that stayed includes that rearrangement, which needn't be undone when the carrier returns. With the passivant: In HSE06's charge +2 the defect's rebonding has left Si99 short of a bond, about 6 Å away and 4.4 Å into the amorphous Si₃N₄ from interface 2, Si₃N₄ under SiO₂. A carrier on such an atom counts as staying at the defect, but the place given and the model of the images don't follow it there. ", "HSE06": 0.02, "HISS": 0.3, "TASK": -0.21, "r²SCAN": -0.49}], "agreement": {"margin": 0.05, "HISS against HSE06": {"on_each_member's_sign": {"agree": 1, "disagree": 0, "too_close_to_tell": 1}, "on_each_pair's_order": {"agree": 1, "disagree": 0}, "mean_difference": 0.365, "mean_absolute_difference_as_percent_of_the_mean_size": 34.8, "mean_absolute_difference_in_changes_between_members_as_percent_of_their_mean_size": 8.3}, "TASK against HSE06": {"on_each_member's_sign": {"agree": 1, "disagree": 0, "too_close_to_tell": 1}, "on_each_pair's_order": {"agree": 1, "disagree": 0}, "mean_difference": -0.375, "mean_absolute_difference_as_percent_of_the_mean_size": 35.7, "mean_absolute_difference_in_changes_between_members_as_percent_of_their_mean_size": 14.1}, "r²SCAN against HSE06": {"on_each_member's_sign": {"agree": 1, "disagree": 0, "too_close_to_tell": 1}, "on_each_pair's_order": {"agree": 1, "disagree": 0}, "mean_difference": -0.64, "mean_absolute_difference_as_percent_of_the_mean_size": 61.0, "mean_absolute_difference_in_changes_between_members_as_percent_of_their_mean_size": 12.6}}}, {"quantity": "the level +1/0 with the passivant, in eV over the valence edge of amorphous Si₃N₄", "methods_and_checks": ["Plane-wave PAW DFT, with waves that fade out about a cutoff of 510 eV and end at 561, the one k-point (¼, ¼, ¼) and 0.01 eV of Gaussian smearing. The meta-GGA r²SCAN and the screened hybrid HSE06 each relaxed all the atoms, at a fixed lattice. The learned potential PET-MAD proposed the forms. Each defect is in its lowest held charge, and a group such as OH is whole unless a note says otherwise. A layer's band edges are calculated apart, in the same functional on a k-mesh, and lined up by the potential at its inner atoms. They are the bulk material's, and lack a thin layer's confinement, though a monolayer's are those of the lone sheet. A crystal's have r²SCAN's shift from spin–orbit coupling, which nothing else has, and a glass's lie in the tails of its bands. Against 10 measured activation energies of H₂'s reaction with dangling bonds and of the H's loss, with zero-point terms, HSE06 was 0.35 eV off on average (16% of their size). That missed our marks, but beat predicting no change between like cases. The others' mean misses were: HISS 0.36 eV (17%), r²SCAN 0.39 eV (18%). At the Si and Ge of a channel, its barriers counted from H₂ in the gas were on average 0.33 eV too low (21%), and its energies to free an H atom 0.48 eV too high (18%). Some of the measured barriers count from H₂ dissolved in the oxide, which could move that first error by 0.1 eV (6%) either way. Those are all in Si, SiGe, SiC or SiO₂, and no other material's, passivant's or step's energy was checked. r²SCAN's anharmonic X–H stretches were on average 2.6% from 12 measured ones, some of them on free surfaces. That failed our check, as it did no better between like cases than predicting no change. Against 10 measured levels of dangling bonds at Si and SiC under SiO₂, HSE06 was 0.58 eV off on average (28% of the gap). That failed our check, as it did no better between like cases than predicting no change. On Si its +1/0 levels were on average 0.31 eV too low (28%), and its 0/−1 levels 0.13 eV too high (12%). On SiC those of a C adatom over a second-layer C, which may not be the measured centre, were 2.01 eV too high (62%). Against 46 measured levels of main-group defects in bulk crystals, placed in the middle of such stacks' channels, HSE06 gave a value for 43, and was 0.13 eV off on average (7% of the gap). That missed our marks, but beat predicting no change between like cases. Against 24 measured levels of transition metals placed likewise, HSE06 was 0.18 eV off on average (13% of the gap). That passed our check. Against 9 measured levels in insulators, which are less surely assigned, HSE06 gave a value for 7, and was 0.54 eV off on average (8% of the insulator's calculated gap), mostly too low. That missed our marks, but beat predicting no change between like cases. Against 36 measured valence offsets at insulators, HSE06 was 0.73 eV off on average (36% of their size), mostly too low. That missed our marks, but beat predicting no change between like cases. HSE06's isotropic hyperfine couplings were a median of 22% from 9 measured ones. That missed our marks, but beat predicting no change between like cases. For SiO₂ on Si₃N₄, the HSE06 barrier for holes from amorphous Si₃N₄ into amorphous SiO₂, as a mean over its interfaces, is 0.28 eV (11%) under one laboratory's measurement. At the nitride's K centre (a dangling bond on Si with three N behind it), HSE06 had the neutral's spin on that Si, as measured, at 6 of 6 sites, and the measured negative U at 2 of 6 sites (with no value at 1). The mean of its two levels was 1.22 eV too low (27% of the gap). This is no independent check. "], "members": [{"member": "a dangling bond on Si, backed by three N, at H91, 6.8 Å into the amorphous Si₃N₄ from interface 1, Si₃N₄ under SiO₂", "note": "In HSE06 these two charges are never the lowest together. Bare: In r²SCAN charge 0 lies 0.72 eV lower, by its relaxation alone, once the defect has moved to a site nearby, which isn't counted here.", "HSE06": 1.17, "HISS": 1.69, "TASK": 0.84, "r²SCAN": 0.63}, {"member": "a dangling bond on Si, backed by three N, at H95, 2.0 Å into the amorphous Si₃N₄ from interface 1, Si₃N₄ under SiO₂", "HSE06": 0.19, "HISS": 0.64, "TASK": -0.25, "r²SCAN": -0.34}, {"member": "a dangling bond on Si, backed by two N and one O, at H93, 0.7 Å into the amorphous Si₃N₄ from interface 2, Si₃N₄ under SiO₂", "note": "With the passivant: In HSE06's charge −2 every held start rebonded, so that the defect left the site at which it was made, or spread into the glass. A level to a charge that stayed includes that rearrangement, which needn't be undone when the carrier returns. With the passivant: In HSE06's charge +2 the defect's rebonding has left Si99 short of a bond, about 6 Å away and 4.4 Å into the amorphous Si₃N₄ from interface 2, Si₃N₄ under SiO₂. A carrier on such an atom counts as staying at the defect, but the place given and the model of the images don't follow it there. ", "HSE06": 0.42, "HISS": 0.91, "TASK": -0.04, "r²SCAN": -0.15}], "agreement": {"margin": 0.05, "HISS against HSE06": {"on_each_member's_sign": {"agree": 3, "disagree": 0}, "on_each_pair's_order": {"agree": 3, "disagree": 0}, "mean_difference": 0.487, "mean_absolute_difference_as_percent_of_the_mean_size": 82.0, "mean_absolute_difference_in_changes_between_members_as_percent_of_their_mean_size": 7.1}, "TASK against HSE06": {"on_each_member's_sign": {"agree": 1, "disagree": 1, "too_close_to_tell": 1}, "on_each_pair's_order": {"agree": 3, "disagree": 0}, "mean_difference": -0.41, "mean_absolute_difference_as_percent_of_the_mean_size": 69.1, "mean_absolute_difference_in_changes_between_members_as_percent_of_their_mean_size": 13.3}, "r²SCAN against HSE06": {"on_each_member's_sign": {"agree": 1, "disagree": 2}, "on_each_pair's_order": {"agree": 3, "disagree": 0}, "mean_difference": -0.547, "mean_absolute_difference_as_percent_of_the_mean_size": 92.1, "mean_absolute_difference_in_changes_between_members_as_percent_of_their_mean_size": 4.1}}}, {"quantity": "the level 0/−1 with the passivant, in eV over the valence edge of amorphous Si₃N₄", "methods_and_checks": ["Plane-wave PAW DFT, with waves that fade out about a cutoff of 510 eV and end at 561, the one k-point (¼, ¼, ¼) and 0.01 eV of Gaussian smearing. The meta-GGA r²SCAN and the screened hybrid HSE06 each relaxed all the atoms, at a fixed lattice. The learned potential PET-MAD proposed the forms. Each defect is in its lowest held charge, and a group such as OH is whole unless a note says otherwise. A layer's band edges are calculated apart, in the same functional on a k-mesh, and lined up by the potential at its inner atoms. They are the bulk material's, and lack a thin layer's confinement, though a monolayer's are those of the lone sheet. A crystal's have r²SCAN's shift from spin–orbit coupling, which nothing else has, and a glass's lie in the tails of its bands. Against 10 measured activation energies of H₂'s reaction with dangling bonds and of the H's loss, with zero-point terms, HSE06 was 0.35 eV off on average (16% of their size). That missed our marks, but beat predicting no change between like cases. The others' mean misses were: HISS 0.36 eV (17%), r²SCAN 0.39 eV (18%). At the Si and Ge of a channel, its barriers counted from H₂ in the gas were on average 0.33 eV too low (21%), and its energies to free an H atom 0.48 eV too high (18%). Some of the measured barriers count from H₂ dissolved in the oxide, which could move that first error by 0.1 eV (6%) either way. Those are all in Si, SiGe, SiC or SiO₂, and no other material's, passivant's or step's energy was checked. r²SCAN's anharmonic X–H stretches were on average 2.6% from 12 measured ones, some of them on free surfaces. That failed our check, as it did no better between like cases than predicting no change. Against 10 measured levels of dangling bonds at Si and SiC under SiO₂, HSE06 was 0.58 eV off on average (28% of the gap). That failed our check, as it did no better between like cases than predicting no change. On Si its +1/0 levels were on average 0.31 eV too low (28%), and its 0/−1 levels 0.13 eV too high (12%). On SiC those of a C adatom over a second-layer C, which may not be the measured centre, were 2.01 eV too high (62%). Against 46 measured levels of main-group defects in bulk crystals, placed in the middle of such stacks' channels, HSE06 gave a value for 43, and was 0.13 eV off on average (7% of the gap). That missed our marks, but beat predicting no change between like cases. Against 24 measured levels of transition metals placed likewise, HSE06 was 0.18 eV off on average (13% of the gap). That passed our check. Against 9 measured levels in insulators, which are less surely assigned, HSE06 gave a value for 7, and was 0.54 eV off on average (8% of the insulator's calculated gap), mostly too low. That missed our marks, but beat predicting no change between like cases. Against 36 measured valence offsets at insulators, HSE06 was 0.73 eV off on average (36% of their size), mostly too low. That missed our marks, but beat predicting no change between like cases. HSE06's isotropic hyperfine couplings were a median of 22% from 9 measured ones. That missed our marks, but beat predicting no change between like cases. For SiO₂ on Si₃N₄, the HSE06 barrier for holes from amorphous Si₃N₄ into amorphous SiO₂, as a mean over its interfaces, is 0.28 eV (11%) under one laboratory's measurement. At the nitride's K centre (a dangling bond on Si with three N behind it), HSE06 had the neutral's spin on that Si, as measured, at 6 of 6 sites, and the measured negative U at 2 of 6 sites (with no value at 1). The mean of its two levels was 1.22 eV too low (27% of the gap). This is no independent check. "], "members": [{"member": "a dangling bond on Si, backed by three N, at H91, 6.8 Å into the amorphous Si₃N₄ from interface 1, Si₃N₄ under SiO₂", "note": "In HSE06 these two charges are never the lowest together. Bare: In r²SCAN charge 0 lies 0.72 eV lower, by its relaxation alone, once the defect has moved to a site nearby, which isn't counted here.", "HSE06": 3.63, "HISS": 4.23, "TASK": 3.06, "r²SCAN": 2.82}, {"member": "a dangling bond on Si, backed by two N and one O, at H93, 0.7 Å into the amorphous Si₃N₄ from interface 2, Si₃N₄ under SiO₂", "note": "With the passivant: In HSE06's charge −2 every held start rebonded, so that the defect left the site at which it was made, or spread into the glass. A level to a charge that stayed includes that rearrangement, which needn't be undone when the carrier returns. With the passivant: In HSE06's charge +2 the defect's rebonding has left Si99 short of a bond, about 6 Å away and 4.4 Å into the amorphous Si₃N₄ from interface 2, Si₃N₄ under SiO₂. A carrier on such an atom counts as staying at the defect, but the place given and the model of the images don't follow it there. ", "HSE06": 2.7, "HISS": 3.19, "TASK": 2.01, "r²SCAN": 1.89}], "agreement": {"margin": 0.05, "HISS against HSE06": {"on_each_member's_sign": {"agree": 2, "disagree": 0}, "on_each_pair's_order": {"agree": 1, "disagree": 0}, "mean_difference": 0.545, "mean_absolute_difference_as_percent_of_the_mean_size": 17.2, "mean_absolute_difference_in_changes_between_members_as_percent_of_their_mean_size": 11.8}, "TASK against HSE06": {"on_each_member's_sign": {"agree": 2, "disagree": 0}, "on_each_pair's_order": {"agree": 1, "disagree": 0}, "mean_difference": -0.63, "mean_absolute_difference_as_percent_of_the_mean_size": 19.9, "mean_absolute_difference_in_changes_between_members_as_percent_of_their_mean_size": 12.9}, "r²SCAN against HSE06": {"on_each_member's_sign": {"agree": 2, "disagree": 0}, "on_each_pair's_order": {"agree": 1, "disagree": 0}, "mean_difference": -0.81, "mean_absolute_difference_as_percent_of_the_mean_size": 25.6, "mean_absolute_difference_in_changes_between_members_as_percent_of_their_mean_size": 0.0}}}, {"quantity": "the level −1/−2 with the passivant, in eV over the valence edge of amorphous Si₃N₄", "methods_and_checks": ["Plane-wave PAW DFT, with waves that fade out about a cutoff of 510 eV and end at 561, the one k-point (¼, ¼, ¼) and 0.01 eV of Gaussian smearing. The meta-GGA r²SCAN and the screened hybrid HSE06 each relaxed all the atoms, at a fixed lattice. The learned potential PET-MAD proposed the forms. Each defect is in its lowest held charge, and a group such as OH is whole unless a note says otherwise. A layer's band edges are calculated apart, in the same functional on a k-mesh, and lined up by the potential at its inner atoms. They are the bulk material's, and lack a thin layer's confinement, though a monolayer's are those of the lone sheet. A crystal's have r²SCAN's shift from spin–orbit coupling, which nothing else has, and a glass's lie in the tails of its bands. Against 10 measured activation energies of H₂'s reaction with dangling bonds and of the H's loss, with zero-point terms, HSE06 was 0.35 eV off on average (16% of their size). That missed our marks, but beat predicting no change between like cases. The others' mean misses were: HISS 0.36 eV (17%), r²SCAN 0.39 eV (18%). At the Si and Ge of a channel, its barriers counted from H₂ in the gas were on average 0.33 eV too low (21%), and its energies to free an H atom 0.48 eV too high (18%). Some of the measured barriers count from H₂ dissolved in the oxide, which could move that first error by 0.1 eV (6%) either way. Those are all in Si, SiGe, SiC or SiO₂, and no other material's, passivant's or step's energy was checked. r²SCAN's anharmonic X–H stretches were on average 2.6% from 12 measured ones, some of them on free surfaces. That failed our check, as it did no better between like cases than predicting no change. Against 10 measured levels of dangling bonds at Si and SiC under SiO₂, HSE06 was 0.58 eV off on average (28% of the gap). That failed our check, as it did no better between like cases than predicting no change. On Si its +1/0 levels were on average 0.31 eV too low (28%), and its 0/−1 levels 0.13 eV too high (12%). On SiC those of a C adatom over a second-layer C, which may not be the measured centre, were 2.01 eV too high (62%). Against 46 measured levels of main-group defects in bulk crystals, placed in the middle of such stacks' channels, HSE06 gave a value for 43, and was 0.13 eV off on average (7% of the gap). That missed our marks, but beat predicting no change between like cases. Against 24 measured levels of transition metals placed likewise, HSE06 was 0.18 eV off on average (13% of the gap). That passed our check. Against 9 measured levels in insulators, which are less surely assigned, HSE06 gave a value for 7, and was 0.54 eV off on average (8% of the insulator's calculated gap), mostly too low. That missed our marks, but beat predicting no change between like cases. Against 36 measured valence offsets at insulators, HSE06 was 0.73 eV off on average (36% of their size), mostly too low. That missed our marks, but beat predicting no change between like cases. HSE06's isotropic hyperfine couplings were a median of 22% from 9 measured ones. That missed our marks, but beat predicting no change between like cases. For SiO₂ on Si₃N₄, the HSE06 barrier for holes from amorphous Si₃N₄ into amorphous SiO₂, as a mean over its interfaces, is 0.28 eV (11%) under one laboratory's measurement. At the nitride's K centre (a dangling bond on Si with three N behind it), HSE06 had the neutral's spin on that Si, as measured, at 6 of 6 sites, and the measured negative U at 2 of 6 sites (with no value at 1). The mean of its two levels was 1.22 eV too low (27% of the gap). This is no independent check. "], "members": [{"member": "a dangling bond on Si, backed by three N, at H91, 6.8 Å into the amorphous Si₃N₄ from interface 1, Si₃N₄ under SiO₂", "note": "In HSE06 these two charges are never the lowest together. Bare: In r²SCAN charge 0 lies 0.72 eV lower, by its relaxation alone, once the defect has moved to a site nearby, which isn't counted here.", "HSE06": 3.02, "HISS": 3.63, "TASK": 2.5, "r²SCAN": 2.41}, {"member": "a dangling bond on Si, backed by two N and one O, at H93, 0.7 Å into the amorphous Si₃N₄ from interface 2, Si₃N₄ under SiO₂", "note": "With the passivant: In HSE06's charge −2 every held start rebonded, so that the defect left the site at which it was made, or spread into the glass. A level to a charge that stayed includes that rearrangement, which needn't be undone when the carrier returns. With the passivant: In HSE06's charge +2 the defect's rebonding has left Si99 short of a bond, about 6 Å away and 4.4 Å into the amorphous Si₃N₄ from interface 2, Si₃N₄ under SiO₂. A carrier on such an atom counts as staying at the defect, but the place given and the model of the images don't follow it there. ", "HSE06": 3.71, "HISS": 4.39, "TASK": 3.25, "r²SCAN": 3.07}], "agreement": {"margin": 0.05, "HISS against HSE06": {"on_each_member's_sign": {"agree": 2, "disagree": 0}, "on_each_pair's_order": {"agree": 1, "disagree": 0}, "mean_difference": 0.645, "mean_absolute_difference_as_percent_of_the_mean_size": 19.2, "mean_absolute_difference_in_changes_between_members_as_percent_of_their_mean_size": 10.1}, "TASK against HSE06": {"on_each_member's_sign": {"agree": 2, "disagree": 0}, "on_each_pair's_order": {"agree": 1, "disagree": 0}, "mean_difference": -0.49, "mean_absolute_difference_as_percent_of_the_mean_size": 14.6, "mean_absolute_difference_in_changes_between_members_as_percent_of_their_mean_size": 8.7}, "r²SCAN against HSE06": {"on_each_member's_sign": {"agree": 2, "disagree": 0}, "on_each_pair's_order": {"agree": 1, "disagree": 0}, "mean_difference": -0.625, "mean_absolute_difference_as_percent_of_the_mean_size": 18.6, "mean_absolute_difference_in_changes_between_members_as_percent_of_their_mean_size": 4.3}}}]}